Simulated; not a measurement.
{"molecule": "GaCl(NMe3)", "what": "The cross section and rate for the ionisation of chloro(trimethylamine)gallium by electrons, with its polarisability, in the gas", "formula": "C3H9ClGaN", "ligands": {"NMe3": "trimethylamine"}, "about": "Each species is calculated as one molecule in vacuum, in its lowest form found. Molecules are chosen to fill series, and some have never been made.", "series": ["The ions of MCl(NMe3), in the gas", "The ions of Ga(NMe3)X, in the gas", "The ions of GaClL (L neutral), in the gas", "The ions of GaClₙ(NMe3), in the gas"], "method": {"structure": "The lowest form found of the neutral, a singlet, from starts that the learned potential OrbMol-v2 proposed. It was relaxed in ωB97X-D3(BJ), in PySCF.", "cross_section": "The binary-encounter-Bethe (BEB) model of Kim and Rudd (Phys. Rev. A 50, 3954), a formula with no fitted constant, on the binding and kinetic energies of Hartree–Fock orbitals from PySCF 2.15.1. Those are in def2-TZVP. The level with the largest share (95%) of the orbital that ωB97X-D3(BJ)'s ion lacks is moved to ωB97M-V's vertical ionisation energy, as is any that lies above that, and the others keep Hartree–Fock's energies, which are often too deep. The rates depend strongly on those levels, so they're rougher than the peak. It's the total over all the ions that a collision gives, but leaves out excitation followed by autoionisation. Orbitals of like energies are listed together. Atoms beyond Ne have that basis uncontracted, and SBKJC core potentials, after Huo and Kim (Chem. Phys. Lett. 319, 576). Ionisation from those cores is left out.", "on_G₀W₀'s_levels": "The same sum, on ωB97X-D3(BJ)'s orbitals in that basis, with their binding energies from PySCF's G₀W₀ (density-fitted, by analytic continuation), and with no level moved. Each estimates a band of the photoelectron spectrum, without spin–orbit coupling, though beyond about 20 eV a real band often breaks up into satellites. Levels that DFT puts deeper than 40 eV only keep DFT's energies, and are marked so. A level's make-up is Löwdin's, in the free atoms' orbitals.", "dipole_and_polarisability": "ωB97M-V without its VV10 term, in PySCF, with all electrons in x2c-TZVPPall and diffuse functions. The polarisability is the electronic part alone, from the dipole in small static fields."}, "checks_against_measurements": ["On 13 measured peak cross sections of main-group molecules (etchants, CO2 and halides of Si, Ga, Ge and Sn), BEB on Hartree–Fock's levels is off by a mean of 1.54 Å² (20.6%), and it misses the limits that were set beforehand (20% in values, 50% in their differences, and 85% of those with the right sign). Its mean signed error is -9.8%, and its largest is 3.71 Å². Its differences between related molecules are 38% off, and 10 of the 11 that are clearly not zero have the right sign. On those 13, BEB on G₀W₀'s levels is off by 22.7%, and misses the limits too. On 7 more (alcohols, oxides of nitrogen and C2H2), which are too few to judge, the two are off by 12.5% and 20.6%, or 16.1% and 19.5% with a rough value for SiMe4.", "The rates, and the cross sections away from the peak, aren't checked.", "On 240 measured photoelectron bands up to 20 eV, of 50 small closed-shell molecules with no metal (matched in order), G₀W₀ is off by a mean of 0.24 eV (1.6%) and at most 1.0 eV, which passes the limit of 3% that was set beforehand. On 58 measured first bands of closed shells, many with heavy atoms, G₀W₀ is off by a mean of 0.15 eV (1.3%) and at most 0.5 eV, which passes the limit of 3% that was set beforehand. Radicals' aren't checked.", "On 16 measured polarisabilities (of hydrides, halides, three metallocenes and OsO4), ωB97M-V is off by a mean of 0.31 Å³ (3.6%), which passes the limit of 6% that was set beforehand, as do its trends. It had no case like this one, so this counts as unchecked."], "vertical_ionisation_energy_eV": {"ωB97M-V": 8.35, "PBE0-D3(BJ)": 8.13, "r²SCAN-D4": 8.05, "B2GP-PLYP-D3(BJ)": 8.24, "CCSD(T)": 8.4}, "Hartree–Fock_orbitals_[binding_eV,kinetic_eV,electrons]": [[8.4, 24.0, 2, "moved to the ionisation energy"], [11.1, 32.9, 2], [11.3, 22.6, 2], [11.5, 29.6, 2], [13.9, 23.0, 2], [14.4, 35.2, 4], [14.7, 29.5, 2], [15.6, 27.8, 4], [17.9, 31.0, 4], [18.6, 26.5, 2], [22.7, 38.3, 2], [26.6, 37.0, 4], [27.6, 26.4, 2], [31.4, 350.2, 10], [34.4, 47.2, 2], [122.6, 166.7, 6], [178.7, 88.7, 2], [306.6, 435.9, 6], [424.4, 601.9, 2]], "BEB_cross_section_Å²": {"10 eV": 0.405, "12 eV": 1.11, "15 eV": 2.78, "20 eV": 6.4, "30 eV": 11.6, "50 eV": 15.9, "70 eV": 16.8, "100 eV": 16.3, "200 eV": 13.0, "500 eV": 7.74, "1000 eV": 4.76}, "its_peak": {"eV": 73, "Å²": 16.8}, "BEB_rate_coefficient_for_Maxwellian_electrons_m³_per_s": {"kT = 2 eV": {"value": 6.1e-16, "with_the_methods'_highest_and_lowest_ionisation_energies": [6e-16, 7.1e-16]}, "kT = 3 eV": {"value": 4.2e-15, "with_the_methods'_highest_and_lowest_ionisation_energies": [4.1e-15, 4.5e-15]}, "kT = 5 eV": {"value": 2.4e-14, "with_the_methods'_highest_and_lowest_ionisation_energies": [2.4e-14, 2.5e-14]}, "kT = 10 eV": {"value": 1.2e-13, "with_the_methods'_highest_and_lowest_ionisation_energies": [1.2e-13, 1.2e-13]}}, "on_G₀W₀'s_levels": {"G₀W₀_levels_[binding_eV,kinetic_eV,electrons,make-up]": [[8.4, 28.6, 2, "42% Ga 4s, 20% Cl 3p"], [10.1, 34.8, 2, "50% Cl 3p, 28% N 2p"], [10.5, 23.2, 2, "94% Cl 3p"], [10.6, 28.5, 2, "66% Cl 3p"], [13.2, 26.0, 2, "36% Cl 3p, 32% Ga 4s"], [13.6, 34.1, 4, "46% C 2p, 28% H 1s"], [13.9, 30.4, 2, "57% C 2p, 40% H 1s"], [14.7, 28.5, 4, "59% C 2p, 35% H 1s"], [16.6, 32.0, 4, "50% C 2p, 22% H 1s"], [17.0, 26.4, 2, "47% C 2p, 24% N 2p"], [20.4, 39.6, 2, "36% H 1s, 23% C 2s"], [23.4, 118.7, 2, "55% Cl 3s, 28% Ga 3d"], [23.5, 39.0, 2, "46% C 2s, 30% H 1s"], [23.5, 44.1, 2, "43% C 2s, 27% H 1s"], [25.4, 245.7, 2, "70% Ga 3d, 26% Cl 3s"], [25.7, 353.8, 8, "100% Ga 3d"], [29.3, 47.4, 2, "43% N 2s, 26% C 2s"], [104.6, 165.6, 6, "100% Ga 3p", "DFT's"], [155.5, 87.9, 2, "100% Ga 3s", "DFT's"], [280.6, 435.5, 6, "99% C 1s", "DFT's"], [393.3, 601.4, 2, "100% N 1s", "DFT's"]], "BEB_cross_section_Å²": {"10 eV": 0.363, "12 eV": 1.41, "15 eV": 3.47, "20 eV": 7.6, "30 eV": 13.3, "50 eV": 17.9, "70 eV": 18.7, "100 eV": 18.0, "200 eV": 14.3, "500 eV": 8.54, "1000 eV": 5.26}, "its_peak": {"eV": 71, "Å²": 18.7}, "BEB_rate_coefficient_for_Maxwellian_electrons_m³_per_s": {"kT = 2 eV": 7.2e-16, "kT = 3 eV": 5e-15, "kT = 5 eV": 2.9e-14, "kT = 10 eV": 1.4e-13}, "agreement": "Its first level, at 8.36 eV, is within 1% of ωB97M-V's vertical ionisation energy. Its peak is 11% above that on Hartree–Fock's levels, and its rate at kT = 3 eV is 19% above theirs."}, "in_ωB97M-V": {"dipole_moment_D": 4.66, "mean_polarisability_Å³": 15.0}, "atoms_in_ωB97X-D3(BJ)_Å": "Ga 0.000 0.000 0.000; Cl 1.361 1.256 -1.309; C -1.466 1.613 2.346; N -0.538 2.041 1.302; C -1.159 3.016 0.405; C 0.704 2.560 1.873; H -2.366 1.176 1.887; H -1.772 2.456 2.996; H -0.991 0.841 2.970; H -2.054 2.572 -0.058; H -0.450 3.280 -0.391; H -1.463 3.932 0.948; H 0.520 3.447 2.510; H 1.180 1.781 2.488; H 1.392 2.830 1.061", "run_times": ["ωB97X-D3(BJ) relaxations of a neutral species, with its vibrations, and its single points in four functionals and with spin–orbit coupling, and its ions at that structure, its Hartree–Fock orbitals and its dipole in small fields, in PySCF (15 atoms): 827 s on 8 vCPUs (AMD EPYC).", "ωB97X-D3(BJ) single points of a neutral and its cation, with the neutral's Hartree–Fock orbitals and G0W0 levels, in PySCF (15 atoms): 172 s on 4 vCPUs (AMD EPYC)."]}